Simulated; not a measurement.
{"film": "ZrSi2", "face": "ZrSi₂(021)", "precursor": "ZrCp2Cl2", "co_reactants": ["SiH3CH3"], "abbreviations": {"CpH": "cyclopentadiene, C5H6", "Cp": "cyclopentadienyl, C5H5"}, "about": "A calculated cycle of thermal atomic layer deposition (ALD), in growth on one face of the film itself, so it says nothing of nucleation on another material. Its values are calculated, and use a measurement only where they say so. The precursor and the process may never have been tried, and volatility wasn't calculated. * marks an adsorbed species, (g) a gas and (s) a solid. Formulas show which atoms are joined, and no multiple bonds.", "caveat": "In rev-vdW-DF2's tests of this slab with Cl, CO and an adatom, a finer k-mesh than the energies' moved an energy of adsorption by up to 0.02 eV (1.3%), a wider cell (where the site was the same) by 0.03 eV (2.3%), and more held layers by 0.10 eV (7.1%), where the percentages are of those energies' mean size. By rev-vdW-DF2's static energies this ending would take up more Si even at the film's Si-poor limit, so a lone fragment here binds to a face that would probably be partly covered.", "series": ["Thermal ALD on ZrSi₂(021) with SiH3CH3, in which the metal's precursor changes", "Thermal ALD on ZrSi₂(021) from ZrCp2Cl2, in which the co-reactant changes", "Thermal ALD from ZrCp2Cl2 and SiH3CH3, in which the film or its face changes"], "conditions": "ZrCp2Cl2 at 10 Pa for 2 s, then SiH3CH3 at 100 Pa for 10 s, each followed by 5 s in vacuum.", "method": {"slab": "The slab was cut from the crystal at rev-vdW-DF2's lattice (a = 3.698, b = 14.789, c = 3.674 Å), and is 8.9 Å thick, with its lowest 56% of atoms held and Si outermost. In rev-vdW-DF2 it had the lowest surface energy, by only 2.8%, of 36 endings of 9 low-index faces that aren't polar, each in its smallest cell, at chemical potentials midway between those of the film's equilibria with its two neighbouring solids.", "dft": "Plane-wave PAW DFT in our DFT code. Each adsorbed fragment and each step was calculated alone on a slab about 11 to 14 Å wide. Learned potentials proposed poses and paths, and rev-vdW-DF2 gave the structures and the adsorbates' harmonic vibrations. r²SCAN+rVV10, optB88-vdW and RPBE are single points on those. optB88-vdW is close kin to rev-vdW-DF2, so their agreement shows little. RPBE has no dispersion, and can leave a molecule unbound on those structures, which acts as a false barrier to its landing, so its kinetics means little for bulky precursors.", "network": "The steps were listed by rule: the loss of each ligand, the scissions of small fragments, chosen transfers of H and of ligands, and the ways to volatile products. A step outside that list may be faster. A metal complex or silane that any of our cycles doses is taken only in the pose in which it lands, even where a step makes it on the face. Some have a form that is lower by 0.2 to about 2 eV, so such a step can be far too slow. A larger ligand breaks down only by the one or two routes that a rough search with the learned potential PET-MAD found easiest, and takes H in one order. That choice matters: for one Ru precursor, adding other cycles' carbon fragments cut the growth 7 to 600 times, and the precursor's own deposition thousands of times.", "rates": "Harmonic transition-state theory, on the adsorbates' own modes less a saddle's lowest, with those under 50 cm⁻¹ raised to that, and ideal gases with their full entropy. There's no tunnelling, and equivalent paths count once. Diffusion and a molecule's landing in its adsorbed state are assumed to have no barrier. An atom joins or leaves a solid, with no barrier, as a bare adatom. On a flat face a lone one usually lies well above the solid, so the last ligand may leave more easily at a real step or island. A metal atom can also do so with one of the face's O, as at a kink, and in a further run with one halogen. Either can give etching, which may or may not be real. Where DFT's layers of a compound film's own elements, or of Al or Zn, gather into islands, atoms also pass straight between those and the solids, which can speed etching as well as growth, though a step's values are a lone adatom's. Other atoms first have to leave theirs.", "simulation": "Our own mean-field rate equations, with 15 sites a nm² and nothing fitted to measurements, ran from the clean face for up to 100 cycles. Residues can go on building up for thousands, so even a growth that isn't marked as still changing may later fall, or stop. By-products never return, one with a metal, Si or B but no C or H leaves no faster than its vapour pressure in that functional allows (where it isn't also a reactant, and the calculated solids and 100 Pa of O2 can make it up; RPBE's is often many powers of ten above the others', and can give false etching), and the face keeps its structure. In a cycle, residues stay on top and block the face, and a solid that their chemical potentials favour is only noted. The precursor was also run by itself, on the steps that all its cycles on this face share, and once more with its metal's carbides, nitrides, oxides and phosphides free to grow and one atomic layer of the film within reach. Any carbon of its own can also become graphite, with no barrier, in a third such run, and in no other. In those three its own O, and its N except on a nitride, are crowded as its other fragments are. No other solid has a surface of its own, so the model can miss the growth of an oxide that ends a real window. The cycles ended sooner only where they repeated exactly, or were very slow to integrate. Any others are marked as still changing if their deposit varied by over 5% plus 0.005 atoms a nm² in the last 30, unless they swing. A swing's mean can depend on the time steps. The metal and each calculated compound of the film's two elements can grow, with no barrier to nucleation or to mixing, though a bare metal atom reaches a compound only through its pure solid, and one atomic layer of the earlier film can react in each cycle, or in the whole of a reactant's run by itself. Many windows rest on that depth. Si or B that nothing takes up stays adsorbed, so its dose limits itself by assumption. Bare foreign adatoms that are under 1e-20 a site name no solid, unless the face also holds islands of them, or bare carbon chains.", "crowding": "A fragment's binding weakens as in DFT's layers of it, or of one with the same two or more atoms other than H, and steeply beyond the densest, which a small cell can make too sharp for a large ligand. Any other, and NH3, is raised by the layer's spreading pressure times its van der Waals footprint, and if it's volatile by at most its binding. Any attraction in DFT's layers is left out, unless single atoms gather into islands. A gas with a calculated vapour pressure counts as volatile above 1e-4 Pa, a sharp switch that can itself start or stop the growth. Only this cycle's own layers lend their curves, so another cycle on this face may crowd the same fragment differently. A molecule that may lie on top of the layer takes almost no room, so one that evaporates slowly can pile up past a layer. A metal complex's saddle is raised as its reactants are, and any other by the mean of its two sides. There are no hydrogen bonds between unlike species, so NH3 and H2O are hindered too much. In 5678 of our rev-vdW-DF2 calculations of a fragment or a saddle in a layer of another, made after this rule was chosen, the mean rise was 0.52 eV, and 0.80 eV by this rule, whose mean error was 0.50 eV (77% of the rises' mean size). 40% of those layers were of O, CO, Cl or F, and 75% on pure metals. A full layer can jam, since a step's products need their whole size in it, which can give a false lack of growth. Growth can be very sensitive to those sizes: making one residue 7% smaller cut one cycle's a hundredfold, and giving fragments that differ only in H their own sizes, in place of one, moved some onsets by over 200 K, in several functionals alike. The model also assumes that H crowds only H, that bare metal atoms crowd only each other, that a co-reactant's own O, N, halogen, Si, B, Al or Zn species crowd only each other (but for O beside a halide or oxide precursor), and that all the rest crowd each other. In DFT's layers those groups do crowd each other. The assumption stands in for a real layer's defects and for reactions on top of it, so the groups' amounts can add up to more than a real face holds. One further run has a single group. Where a layer was calculated in two cells, and its lone fragment binds more strongly in the wider one than in the narrower, that gain is left out, as is any smaller repulsion."}, "checks_against_measurements": ["This model missed our pass mark against published processes (70% of each outcome right, and temperatures within 50 K, better than guessing their median and 75% in order). So did an earlier version, whose cases guided its changes. It ran at its own doses, on flat faces, and is fitted to no case, but wasn't built blind to any. Growth counted, self-limited or not, at any temperature that the paper tried, unless one foreign solid stayed favoured. The figures are rev-vdW-DF2's. Its new cases are too few for a pass. Of 6 processes that grew the metal, it grew it in 3, but all of those are just old cases with one more dose. In 6 that grew an oxide or a nitride, it grew no metal, but nothing else either. For 7 precursors, its temperatures of decomposition were a mean 219 K from the published ones (42% of the absolute temperature; +162 K with its sign), or 120 K (23%; +40 K) if their carbon can become graphite, against 85 K for guessing their median. Many of the published ones are only upper bounds, and one is disputed. On the old cases, which are no test of the changes, it grew the metal in 19 of the 24 that did (RPBE in 4, and rev-vdW-DF2 in 2 if every adsorbate crowds every other), and wrongly in 3 of the 11 that didn't. It was off by 78 K (16%; +58 K) in 18 lowest reported temperatures of growth, against 47 K for guessing, and by 267 K (50%; +255 K) in 8 of decomposition, or 126 K (24%; +37 K) with graphite, against 86 K. Temperatures outside 50 to 650 °C count as those ends, and without graphite 9 of the 15 precursors didn't decompose below 650 °C. Most of the processes that grew the metal burn the ligands of Ru, Rh or Ir, and none confirms the model's growth from a chloride, or of a silicide or an aluminide.", "The model also missed our pass mark on published processes for Co, Cu, Ni, Pt, W and four nitrides, with no silicide or aluminide among them. They were listed beforehand, but the model was then changed after runs on closely related cycles, and a few weren't calculated. In rev-vdW-DF2 it grew the metal in 13 of 15 that did (7 if every adsorbate crowds every other, and 4 in RPBE), though two of those were only a Cu precursor's own decomposition. The count stayed at 13 until more of nitrogen's steps were added, which made it 14, but that came after these results had been seen, so the gain is no test. It grew the metal in just 2 of 12 more that had been set aside as poorer tests. It grew a conducting nitride in 2 of 10 that did, and only from 450 °C. Of 28 that gave an oxide, another nitride or nothing, it wrongly grew the conductor in 11 (4 with that crowding), and nothing in 14. With O₂ or O₃ as the only co-reactant, all 12 processes of Co, Cu, Ni and W really gave oxides, but it gave the metal in 7. It was off by a mean 122 K (23% of the absolute temperature; +89 K with its sign) in 11 lowest reported temperatures of growth, most of all on the nitrides, against 79 K for guessing their median. In 11 temperatures of decomposition, many only bounds and none on Cu or Ni, it was off by 264 K (51%; +264 K), or 135 K (26%; +84 K) with graphite, against 66 K. Those figures count as 650 °C the 2 that didn't grow below that, and the 7 that didn't decompose (1 with graphite).", "Against the tabulated enthalpies of 26 whole reactions of 12 precursors (halides, carbonyls and RuO₄), for each molecule of precursor, the mean absolute error was 1.57 eV (47% of the mean size) in rev-vdW-DF2, 1.59 (47%) in r²SCAN+rVV10, 1.94 (57%) in optB88-vdW and 1.76 (52%) in RPBE. Every one was too far uphill in every method, so the methods' spread doesn't show this error. VASP repeated three of them in all but RPBE, and was a further 0.05 to 0.36 eV uphill (2% to 13% of the error). In rev-vdW-DF2, 93 differences between them of over 0.3 eV (5.1 on average) were 15% off, and 95% had the right sign. So rev-vdW-DF2 missed our pass mark (0.5 eV and 15%). For 3 that burn two precursors' ligands, the mean absolute error was 5.53 eV (8.9% of the mean size) in rev-vdW-DF2, 4.46 (7.1%) in r²SCAN+rVV10, 5.67 (9.1%) in optB88-vdW and 4.88 (7.8%) in RPBE. So rev-vdW-DF2 missed our pass mark (the same).", "Against 15 barriers of small molecules on Ru, Rh, Ir and NiAl, derived from measurements (three are those of functionals that match molecular beams, one of them RPBE), the mean absolute error was 0.41 eV (46% of the mean size) in rev-vdW-DF2, 0.50 (55%) in r²SCAN+rVV10, 0.35 (39%) in optB88-vdW and 0.16 (18%) in RPBE. On average rev-vdW-DF2 put the 7 from the gas 0.56 eV (77%) too low, the 5 splittings on the surface 0.29 eV (31%) too low and the 3 recombinations 0.28 eV (22%) too high. In rev-vdW-DF2, 29 differences between them of over 0.2 eV (0.87 on average) were 58% off, and 86% had the right sign. So rev-vdW-DF2 missed our pass mark (0.2 eV and 25%, with differences under 50% off and 85% right in sign). RPBE met it. Trends between faces are barely tested. No measured case had a halogen, a precursor or a large ligand, or was on Mo or a silicide.", "Against 9 binding energies of H, O and small molecules on Ru, Rh and Ir, derived from measurements, the mean absolute error was 0.33 eV (29% of the mean size) in rev-vdW-DF2, 0.49 (43%) in r²SCAN+rVV10, 0.33 (29%) in optB88-vdW and 0.29 (25%) in RPBE. In rev-vdW-DF2, all of them were too strong. RPBE's error is mostly that of NH₃ and two alkanes, which it binds too weakly or not at all. In rev-vdW-DF2, 7 differences between them of over 0.2 eV (0.61 on average) were 25% off, and 100% had the right sign. So rev-vdW-DF2 missed our pass mark (0.2 eV and 25%, with differences under 50% off and 85% right in sign). Trends between faces are barely tested. No measured case had a halogen, a precursor or a large ligand, or was on Mo or a compound."], "this_network": {"fragments": 88, "steps": {"with a saddle": 124, "with no saddle on their lowest proposed path": 1, "with an estimated top": 2, "dropped, since a fragment of theirs falls apart by itself": 1}, "layers": 14}, "how_steps_are_given": "Each functional's list is the reaction energy and the barrier (electronic, in eV), and log10 of the rate constant per second at 200, 300 and 400 °C. All are for the bare face, and count from reactants that lie apart, so crowding changes them. A rate is the constant times each reactant's coverage, and a landing's is for one site at its dose's pressure. The bonds and the prefactor are rev-vdW-DF2's, and the prefactor goes with the electronic barrier at 300 °C. The lists of fastest steps rank only scissions, chosen transfers and desorption, and not additions or most other reverse steps, which may be faster.", "cycle": {"simulation": "rev-vdW-DF2's at 400 °C", "outcome": "no growth of ZrSi2, with solid C favoured", "route": "A closed route for one unit of film, which doesn't run at any useful rate. It's pieced together from the commonest steps in any of that simulation's cycles, with a preference for taking up a co-reactant and for ordinary by-products.", "net": {"reaction": "ZrCp2Cl2(g) + 2 SiH3CH3(g) → ZrSi2(s) + 2 CpH(g) + 2 CH4(g) + 2 HCl(g)", "electronic energy, and free energy at 200, 300 and 400 °C with each gas at 1 bar, in eV": {"rev-vdW-DF2": [2.53, 0.8, 0.43, 0.06], "r²SCAN+rVV10": [2.97, 1.24, 0.86, 0.49], "optB88-vdW": [3.03, 1.3, 0.93, 0.56], "RPBE": [2.18, 0.45, 0.08, -0.29]}, "agreement": "The functionals agree on the sign at 300 °C, where they differ by up to 0.85 eV, or 148% of its mean size."}, "doses": [{"dose": "ZrCp2Cl2", "sum": "ZrCp2Cl2(g) + 4 CHCC* + 2 Si* → ZrSi2(s) + 2 CpH(g) + 4 CCC* + 2 HCl(g)", "steps": [{"step": "ZrCp2Cl2(g) → ZrCp2Cl2*", "rev-vdW-DF2": [-1.1, 0.0, 3.7, 3.6, 3.6], "r²SCAN+rVV10": [-1.09, 0.0, 3.7, 3.6, 3.6], "optB88-vdW": [-1.2, 0.0, 3.7, 3.6, 3.6], "RPBE": [-10.2, -8.6, -7.4]}, {"step": "ZrCp2Cl2* → ZrCp2Cl* + Cl*", "note": "Its top is the highest of several saddles.", "rev-vdW-DF2": [-0.37, 0.3, 9.5, 10.0, 10.4], "r²SCAN+rVV10": [-0.43, 0.34, 9.1, 9.7, 10.2], "optB88-vdW": [-0.28, 0.33, 9.2, 9.8, 10.2], "RPBE": [-0.51, 0.45, 7.9, 8.7, 9.3], "bonds_at_the_saddle": "Zr–Cl 3.29 Å", "log10_prefactor": 12.7}, {"step": "ZrCp2Cl* → ZrCpCl* + (Cp)*", "note": "Its top is the highest of several saddles.", "rev-vdW-DF2": [-0.49, 1.05, 2.8, 4.7, 6.0], "r²SCAN+rVV10": [-0.52, 1.15, 1.8, 3.9, 5.3], "optB88-vdW": [-0.36, 1.05, 2.8, 4.7, 6.0], "RPBE": [-0.22, 1.17, 1.5, 3.6, 5.1], "bonds_at_the_saddle": "Zr–C 2.97 Å", "log10_prefactor": 14.0}, {"step": "ZrCpCl* → ZrCl* + (Cp)*", "note": "Its top is the highest of several saddles.", "rev-vdW-DF2": [1.06, 1.75, -4.3, -1.1, 1.1], "r²SCAN+rVV10": [1.1, 1.87, -5.6, -2.2, 0.2], "optB88-vdW": [1.05, 1.71, -3.9, -0.8, 1.4], "RPBE": [1.04, 1.67, -3.5, -0.4, 1.7], "bonds_at_the_saddle": "Zr–C 2.59 Å", "log10_prefactor": 14.3}, {"step": "CHCC* → CCC* + H*", "times": "4", "rev-vdW-DF2": [0.41, 1.41, -0.7, 1.7, 3.4], "r²SCAN+rVV10": [0.39, 1.49, -1.5, 1.1, 2.9], "optB88-vdW": [0.4, 1.45, -1.1, 1.4, 3.2], "RPBE": [0.48, 1.47, -1.3, 1.2, 3.0], "bonds_at_the_saddle": "C–H 1.51 Å", "log10_prefactor": 14.1}, {"step": "(Cp)* + H* → CpH*", "times": "2", "rev-vdW-DF2": [0.04, 1.05, 2.2, 4.1, 5.4], "r²SCAN+rVV10": [0.0, 1.12, 1.5, 3.5, 4.9], "optB88-vdW": [0.07, 1.1, 1.7, 3.7, 5.0], "RPBE": [0.11, 1.02, 2.6, 4.4, 5.6], "bonds_at_the_saddle": "C–H 1.41 Å", "log10_prefactor": 13.3}, {"step": "CpH* → CpH(g)", "times": "2", "rev-vdW-DF2": [1.49, 1.49, 2.8, 5.4, 7.3], "r²SCAN+rVV10": [1.72, 1.72, 0.3, 3.4, 5.5], "optB88-vdW": [1.44, 1.44, 3.3, 5.8, 7.6], "RPBE": [0.26, 0.26, 13.0, 13.1, 13.1], "log10_prefactor": 18.5}, {"step": "ZrCl* → Zr* + Cl*", "rev-vdW-DF2": [0.65, 1.32, -1.9, 0.5, 2.3], "r²SCAN+rVV10": [0.66, 1.5, -3.7, -1.0, 1.0], "optB88-vdW": [0.72, 1.37, -2.4, 0.1, 1.9], "RPBE": [0.89, 1.64, -5.3, -2.2, -0.1], "bonds_at_the_saddle": "Zr–Cl 3.28 Å", "log10_prefactor": 12.2}, {"step": "Cl* + H* → HCl*", "times": "2", "rev-vdW-DF2": [2.0, 2.05, -7.4, -3.5, -0.8], "r²SCAN+rVV10": [2.19, 2.24, -9.5, -5.3, -2.3], "optB88-vdW": [1.99, 2.03, -7.3, -3.4, -0.7], "RPBE": [1.85, 1.85, -5.8, -2.2, 0.3], "bonds_at_the_saddle": "Cl–H 1.30 Å", "log10_prefactor": 14.5}, {"step": "HCl* → HCl(g)", "times": "2", "rev-vdW-DF2": [0.23, 0.23, 12.6, 12.9, 13.1], "r²SCAN+rVV10": [0.24, 0.24, 12.5, 12.8, 13.0], "optB88-vdW": [0.25, 0.25, 12.5, 12.8, 13.0], "RPBE": [-0.18, 0.0, 13.0, 13.1, 13.1], "log10_prefactor": 15.0}, {"step": "Zr* → Zr(s)", "reaction_energy_eV": {"rev-vdW-DF2": 0.42, "r²SCAN+rVV10": 0.54, "optB88-vdW": 0.37, "RPBE": 0.44}}, {"step": "1/2 Zr(s) + Si* → 1/2 ZrSi2(s)", "times": "2", "reaction_energy_eV": {"rev-vdW-DF2": -0.78, "r²SCAN+rVV10": -0.8, "optB88-vdW": -0.73, "RPBE": -0.72}}]}, {"dose": "SiH3CH3", "sum": "2 SiH3CH3(g) + 4 CCC* → 4 CHCC* + 2 CH4(g) + 2 Si*", "steps": [{"step": "SiH3CH3(g) → SiH3CH3*", "times": "2", "rev-vdW-DF2": [-0.47, 0.0, 5.1, 5.0, 5.0], "r²SCAN+rVV10": [-0.47, 0.0, 5.1, 5.0, 5.0], "optB88-vdW": [-0.5, 0.0, 5.1, 5.0, 5.0], "RPBE": [0.13, 0.13, 0.7, 1.1, 1.5]}, {"step": "SiH3CH3* → SiH2CH3* + H*", "times": "2", "note": "Its top is the highest of several saddles.", "rev-vdW-DF2": [-1.34, 0.22, 10.1, 10.5, 10.8], "r²SCAN+rVV10": [-1.53, 0.24, 10.0, 10.4, 10.6], "optB88-vdW": [-1.25, 0.27, 9.6, 10.1, 10.4], "RPBE": [-1.2, 0.31, 9.2, 9.7, 10.1], "bonds_at_the_saddle": "Si–H 1.53 Å", "log10_prefactor": 12.5}, {"step": "SiH2CH3* → SiHCH3* + H*", "times": "2", "rev-vdW-DF2": [-0.29, 0.46, 8.9, 9.7, 10.2], "r²SCAN+rVV10": [-0.39, 0.48, 8.8, 9.5, 10.1], "optB88-vdW": [-0.19, 0.57, 7.8, 8.7, 9.4], "RPBE": [-0.26, 0.52, 8.4, 9.2, 9.8], "bonds_at_the_saddle": "Si–H 2.18 Å", "log10_prefactor": 13.7}, {"step": "SiHCH3* → SiCH3* + H*", "times": "2", "rev-vdW-DF2": [-0.42, 0.28, 10.9, 11.4, 11.7], "r²SCAN+rVV10": [-0.46, 0.29, 10.8, 11.3, 11.6], "optB88-vdW": [-0.36, 0.31, 10.6, 11.1, 11.4], "RPBE": [-0.46, 0.27, 11.0, 11.4, 11.7], "bonds_at_the_saddle": "Si–H 2.07 Å", "log10_prefactor": 13.8}, {"step": "SiCH3* + H* → CH4* + Si*", "times": "2", "rev-vdW-DF2": [0.59, 2.4, -11.6, -7.3, -4.2], "r²SCAN+rVV10": [0.73, 2.62, -13.9, -9.1, -5.8], "optB88-vdW": [0.49, 2.48, -12.4, -7.9, -4.7], "RPBE": [0.42, 2.4, -11.6, -7.3, -4.2], "bonds_at_the_saddle": "C–Si 2.20 Å, C–H 1.43 Å", "log10_prefactor": 13.9}, {"step": "CCC* + H* → CHCC*", "times": "4", "rev-vdW-DF2": [-0.41, 1.0, 2.8, 4.6, 5.9], "r²SCAN+rVV10": [-0.39, 1.1, 1.7, 3.7, 5.1], "optB88-vdW": [-0.4, 1.05, 2.2, 4.1, 5.5], "RPBE": [-0.48, 0.99, 2.8, 4.6, 5.9], "bonds_at_the_saddle": "C–H 1.51 Å", "log10_prefactor": 13.4}, {"step": "CH4* → CH4(g)", "times": "2", "rev-vdW-DF2": [0.12, 0.12, 11.3, 11.3, 11.3], "r²SCAN+rVV10": [0.13, 0.13, 11.3, 11.3, 11.3], "optB88-vdW": [0.16, 0.16, 10.9, 11.0, 11.1], "RPBE": [-0.05, 0.0, 13.0, 12.9, 12.7], "log10_prefactor": 12.4}]}]}, "competing_reactions": {"fastest_steps_of_each_reactant_and_ligand": {"ZrCp2Cl2*": [{"step": "ZrCp2Cl2* → ZrCp2Cl* + Cl*", "values": "as above"}, {"step": "ZrCp2Cl2* → ZrCp2Cl2(g)", "rev-vdW-DF2": [1.1, 1.1, 7.1, 9.0, 10.2], "r²SCAN+rVV10": [1.09, 1.09, 7.1, 9.0, 10.3], "optB88-vdW": [1.2, 1.2, 6.0, 8.0, 9.4], "RPBE": [0.0, 13.0, 13.1, 13.1], "log10_prefactor": 18.6}, {"step": "ZrCp2Cl2* + Si* → ZrCp2Cl* + SiCl*", "rev-vdW-DF2": [0.03, 4.3, 5.7, 6.7], "r²SCAN+rVV10": [0.0, 0.72, 4.7, 6.1, 7.0], "optB88-vdW": [0.16, 0.79, 4.0, 5.4, 6.5], "RPBE": [-0.36, 0.5, 7.0, 8.0, 8.7], "bonds_at_the_saddle": "Zr–Cl 3.06 Å, Cl–Si 2.27 Å", "log10_prefactor": 12.4}], "SiH3CH3*": [{"step": "SiH3CH3* → SiH3CH3(g)", "rev-vdW-DF2": [0.47, 0.47, 11.1, 11.7, 12.2], "r²SCAN+rVV10": [0.47, 0.47, 11.0, 11.7, 12.2], "optB88-vdW": [0.5, 0.5, 10.7, 11.5, 12.0], "RPBE": [-0.13, 0.0, 13.0, 13.1, 13.1], "log10_prefactor": 15.9}, {"step": "SiH3CH3* → SiH2CH3* + H*", "values": "as above"}, {"step": "SiH3CH3* → SiH3* + CH3*", "rev-vdW-DF2": [-1.28, 1.01, 1.0, 2.8, 4.1], "r²SCAN+rVV10": [-1.48, 1.05, 0.6, 2.5, 3.8], "optB88-vdW": [-1.18, 1.11, -0.1, 1.9, 3.3], "RPBE": [-1.02, 1.09, 0.1, 2.1, 3.5], "bonds_at_the_saddle": "C–Si 2.24 Å", "log10_prefactor": 11.7}], "(Cp)*": [{"step": "(Cp)* → cyclo[CCHCHCHCH]* + H*", "rev-vdW-DF2": [-0.56, 1.07, 3.6, 5.3, 6.5], "r²SCAN+rVV10": [-0.57, 1.17, 2.5, 4.4, 5.7], "optB88-vdW": [-0.52, 1.09, 3.3, 5.1, 6.3], "RPBE": [-0.41, 0.96, 4.7, 6.2, 7.3], "bonds_at_the_saddle": "C–H 1.67 Å", "log10_prefactor": 14.7}]}, "the_precursor_alone": {"about": "One dose and purge of the precursor on the clean face at 400 °C, in rev-vdW-DF2's simulation.", "gases_given_off_less_taken_up_per_nm2": {"H2(g)": 4.4, "ZrCp2Cl2(g)": -1.6, "ZrCl4(g)": 0.77}, "left_on_each_nm2": {"Si*": 5.0, "CCC*": 2.1, "CHCC*": 0.54, "Zr(cyclo[CCHCHCHCH])(Cp)*": 0.44, "Zr(cyclo[CCHCHCHCH])*": 0.31, "cyclo[CCCHCHCH]*": 0.17}, "one_of_its_routes": "ZrCp2Cl2(g) → 1/2 Zr(cyclo[CCHCHCHCH])(Cp)* + 1/2 ZrCl4(g) + cyclo[CCCHCHCH]* + 5/4 H2(g)", "steps": [{"step": "ZrCp2Cl2(g) → ZrCp2Cl2*", "values": "as above"}, {"step": "ZrCp2Cl2* → ZrCp2Cl* + Cl*", "values": "as above"}, {"step": "ZrCp2Cl* → ZrCp2* + Cl*", "rev-vdW-DF2": [-0.44, 0.71, 5.2, 6.5, 7.5], "r²SCAN+rVV10": [-0.53, 4.7, 6.1, 7.1], "optB88-vdW": [-0.32, 0.73, 5.0, 6.3, 7.3], "RPBE": [-0.3, 0.81, 4.2, 5.7, 6.8], "bonds_at_the_saddle": "Zr–Cl 3.22 Å", "log10_prefactor": 12.8}, {"step": "ZrCp2* → Zr(cyclo[CCHCHCHCH])(Cp)* + H*", "rev-vdW-DF2": [-1.19, 0.47, 9.4, 10.1, 10.5], "r²SCAN+rVV10": [-1.29, 0.5, 9.1, 9.8, 10.3], "optB88-vdW": [-1.15, 0.48, 9.3, 9.9, 10.4], "RPBE": [-0.99, 0.52, 8.9, 9.6, 10.2], "bonds_at_the_saddle": "C–H 1.89 Å", "log10_prefactor": 14.2}, {"step": "Zr(cyclo[CCHCHCHCH])(Cp)* → Zr(Cp)* + cyclo[CCHCHCHCH]*", "times": "1/2", "rev-vdW-DF2": [0.41, 1.82, -5.8, -2.5, -0.1], "r²SCAN+rVV10": [0.53, 1.96, -7.3, -3.7, -1.1], "optB88-vdW": [0.47, 1.82, -5.8, -2.5, -0.1], "RPBE": [0.42, 1.8, -5.6, -2.3, 0.0], "bonds_at_the_saddle": "Zr–C 3.09 Å", "log10_prefactor": 13.5}, {"step": "Zr(Cp)* + Cl* → ZrCpCl*", "times": "1/2", "rev-vdW-DF2": [0.16, 0.84, 3.7, 5.3, 6.4], "r²SCAN+rVV10": [0.2, 0.9, 3.1, 4.8, 5.9], "optB88-vdW": [0.13, 0.8, 4.2, 5.7, 6.7], "RPBE": [0.24, 0.7, 5.2, 6.5, 7.4], "bonds_at_the_saddle": "Zr–Cl 3.35 Å", "log10_prefactor": 12.7}, {"step": "ZrCpCl* → ZrCl* + (Cp)*", "times": "1/2", "values": "as above"}, {"step": "(Cp)* → cyclo[CCHCHCHCH]* + H*", "times": "1/2", "values": "as above"}, {"step": "cyclo[CCHCHCHCH]* → cyclo[CCCHCHCH]* + H*", "rev-vdW-DF2": [-0.29, 0.83, 6.5, 7.7, 8.6], "r²SCAN+rVV10": [-0.38, 0.84, 6.4, 7.7, 8.5], "optB88-vdW": [-0.27, 0.92, 5.5, 6.9, 7.9], "RPBE": [-0.27, 0.87, 6.1, 7.4, 8.3], "bonds_at_the_saddle": "C–H 1.52 Å", "log10_prefactor": 15.0}, {"step": "ZrCl* + Cl* → ZrCl2*", "times": "1/2", "rev-vdW-DF2": [-0.06, 0.8, 4.3, 5.8, 6.8], "r²SCAN+rVV10": [-0.02, 0.86, 3.7, 5.2, 6.4], "optB88-vdW": [-0.09, 4.8, 6.1, 7.2], "RPBE": [-0.01, 0.59, 6.5, 7.6, 8.4], "bonds_at_the_saddle": "Zr–Cl 3.57 Å", "log10_prefactor": 12.8}, {"step": "ZrCl2* + Cl* → ZrCl3*", "times": "1/2", "rev-vdW-DF2": [0.0, 0.9, 3.4, 5.0, 6.2], "r²SCAN+rVV10": [0.05, 1.07, 1.5, 3.5, 4.9], "optB88-vdW": [-0.07, 0.87, 3.6, 5.2, 6.4], "RPBE": [0.04, 0.98, 2.5, 4.3, 5.6], "bonds_at_the_saddle": "Zr–Cl 3.36 Å", "log10_prefactor": 12.9}, {"step": "ZrCl3* + Cl* → ZrCl4*", "times": "1/2", "rev-vdW-DF2": [0.67, 0.88, 3.5, 5.2, 6.3], "r²SCAN+rVV10": [0.8, 0.85, 3.9, 5.5, 6.6], "optB88-vdW": [0.62, 0.77, 4.7, 6.1, 7.1], "RPBE": [0.74, 0.74, 4.6, 6.1, 7.1], "bonds_at_the_saddle": "Zr–Cl 3.19 Å", "log10_prefactor": 12.9}, {"step": "ZrCl4* → ZrCl4(g)", "times": "1/2", "rev-vdW-DF2": [1.64, 1.64, 0.9, 3.8, 5.8], "r²SCAN+rVV10": [1.64, 1.64, 1.0, 3.8, 5.8], "optB88-vdW": [1.61, 1.61, 1.2, 4.0, 6.0], "RPBE": [-0.02, 0.0, 13.0, 13.1, 13.1], "log10_prefactor": 18.2}, {"step": "2 H* → H2*", "times": "5/4", "rev-vdW-DF2": [0.97, 1.3, 0.1, 2.5, 4.1], "r²SCAN+rVV10": [1.15, 1.46, -1.6, 1.0, 2.9], "optB88-vdW": [0.96, 1.33, -0.2, 2.1, 3.8], "RPBE": [0.93, 1.29, 0.2, 2.5, 4.1], "bonds_at_the_saddle": "H–H 1.20 Å", "log10_prefactor": 13.8}, {"step": "H2* → H2(g)", "times": "5/4", "rev-vdW-DF2": [0.14, 0.14, 13.0, 13.1, 13.1], "r²SCAN+rVV10": [0.17, 0.17, 13.0, 13.1, 13.1], "optB88-vdW": [0.11, 0.11, 13.0, 13.1, 13.1], "RPBE": [-0.06, 0.0, 13.0, 13.1, 13.1], "log10_prefactor": 14.3}]}, "by_thermodynamics": {"about": "Each reactant's most favourable overall reaction by itself or with the film, whatever its rate, among the calculated solids and this network's gases, by rev-vdW-DF2's free energy at 300 °C.", "ZrCp2Cl2": {"reaction": "21/2 ZrSi2(s) + ZrCp2Cl2(g) → 11 ZrSi(s) + 10 SiC(s) + 1/2 ZrCl4(g) + 5 H2(g)", "electronic energy, and free energy at 200, 300 and 400 °C with each gas at 1 bar, in eV": {"rev-vdW-DF2": [-4.36, -7.23, -7.6, -7.96], "r²SCAN+rVV10": [-5.85, -8.72, -9.09, -9.45], "optB88-vdW": [-5.26, -8.13, -8.5, -8.87], "RPBE": [-2.03, -4.9, -5.27, -5.64]}, "agreement": "The functionals agree on the sign at 300 °C, where they differ by up to 3.82 eV, or 50% of its mean size."}, "SiH3CH3": {"reaction": "SiH3CH3(g) → SiC(s) + 3 H2(g)", "electronic energy, and free energy at 200, 300 and 400 °C with each gas at 1 bar, in eV": {"rev-vdW-DF2": [-0.01, -1.2, -1.38, -1.57], "r²SCAN+rVV10": [0.08, -1.11, -1.29, -1.48], "optB88-vdW": [0.03, -1.17, -1.35, -1.53], "RPBE": [0.6, -0.59, -0.77, -0.96]}, "agreement": "The functionals agree on the sign at 300 °C, where they differ by up to 0.61 eV, or 51% of its mean size."}}, "decomposition_in_the_gas": {"method": "Single points in Gaussian bases in our DFT code, on PBE0-D3(BJ) structures, for the single steps that a search with the learned potential OrbMol-v2 found likeliest. Saddles have transition-state theory's rates, and bonds that break without one a ceiling, from rejoining at every collision. The rates are for 10 Pa of the vapour in 100 Pa of N2, and are forward ones alone, so less is lost where the products rejoin. Surfaces, chains and routes of several steps aren't counted, and can be far faster. Against 5 measured rates of silanes' and aluminium alkyls' eliminations at high pressure, the rates were off by a mean factor of 18.1 in ωB97M-V, 19.8 in PBE0-D3(BJ) and 86.0 in r²SCAN-D4. As free-energy barriers, in ωB97M-V, 8 differences between them of over 0.2 eV (0.68 on average) were 29% off, and 100% had the right sign. So ωB97M-V missed our pass mark (tenfold, with differences under 50% off and 85% right in sign). No transition metal's rate was checked, nor the slowing at low pressure. These rates aren't in the simulation.", "ZrCp2Cl2": {"fastest_at_400_°C": "ZrCp2Cl2 → ZrCpCl2 + Cp", "log10 of a ceiling on the calculated channels' forward rate per second at 200, 300 and 400 °C": {"ωB97M-V": [-19.7, -12.6, -7.7], "PBE0-D3(BJ)": [-18.7, -11.8, -7.0], "r²SCAN-D4": [-17.4, -10.7, -6.1], "ωB97M(2)": [-21.2, -13.9, -8.8]}}, "SiH3CH3": {"fastest_at_400_°C": "SiH3CH3 → SiHCH3 + H2", "doubts": ["This molecule is one of the check's. At 915 °C and high pressure, ωB97M-V's rate for single molecules is 1.8 times too slow."], "log10 of the calculated channels' forward rate per second at 200, 300 and 400 °C": {"ωB97M-V": [-14.1, -9.2, -5.7], "PBE0-D3(BJ)": [-12.9, -8.2, -4.9], "r²SCAN-D4": [-12.6, -7.9, -4.7], "ωB97M(2)": [-15.1, -10.0, -6.4], "CCSD(T)": [-14.6, -9.5, -6.0]}}}}, "simulated_growth": {"about": "Simulated every 25 °C. Growth is the metal's atoms a nm² in the last cycle, and counts from 0.15. It's unlimited, as in chemical vapour deposition, if it's over 30 or if a dose of the precursor by itself still deposits over a quarter as much after 200 to 1,900 s of it, on the shared steps, which lack any traps or routes that this cycle's add. That deposit may then still be changing, by tenfold or more. What one reactant deposits otherwise is named at about that share, and etching is a net loss of the metal. Such rates assume an endless supply of gas. Self-limited growth needn't be saturated, since the cycle may clear the residues that stop a reactant by itself. A window is where growth is self-limited, the metal's share of the deposit is within 9 at.% of the film's, the precursor doesn't go on depositing with its residues, and no foreign solid is named. One is named only if it's favoured at the end of every dose (in unlimited growth, of the precursor's), among the elements and the incomplete set of compounds, nearly all binary, that were calculated. The face also has to hold over one atom a nm² of each of its foreign elements, even if only in whole ligands, so a solid may be favoured within a window too. Of several, the one that gains most for each of its atoms is named, though another may be more stable. All four functionals put every checked deposition from a halide, a carbonyl or RuO4 too far uphill, by about half of its enthalpy's mean size, so a lack of growth, or etching, may be false even where they agree.", "doubt": "The precursor's carbon has no sink in the model's main runs, so any that stays shuts the face, and limits the growth by assumption. A lack of deposition by the precursor alone, or a window's upper end, is therefore no sign that it's stable. In the other limit, if its carbon can also become graphite with no barrier, which may be too easy, the precursor alone first goes on depositing at 400 °C in rev-vdW-DF2. Only bare C atoms and chains become graphite, so any other fragments can jam the face, and delay that by over 100 K.", "rev-vdW-DF2": {"outcomes": {"50 to 175 °C": "no growth of ZrSi2, with solid SiC favoured", "200 to 250 °C": "no growth of ZrSi2, with solid C favoured", "275 °C": "no growth of ZrSi2, with solid SiC favoured", "300 to 500 °C": "no growth of ZrSi2, with solid C favoured", "525 to 650 °C": "no growth of ZrSi2, with solid SiC favoured"}, "°C": [100, 150, 200, 250, 300, 350, 400], "Zr in a cycle": [0, 0, 0, 0, 0, 0, 0], "Si in a cycle": [0, 0, 0, 0, 0, 0, 0], "Zr from the precursor alone, with no sink for its carbon": [0, 0, 0, 0, 0, 0, 0], "Zr from the precursor alone, if its residues can form solids, and its carbon graphite, with no barrier": [0, 0, 0, 0, 0, 0.028, 0.3], "C left in broken ligands by its first dose": [4.8, 4.8, 4.9, 4.9, 5.0, 6.5, 13], "at_400_°C_where_the_cycles_give_no_growth": {"left_on_each_nm2": {"SiCH3*": 5.8, "CCC*": 4.1, "Si*": 2.0, "Zr(cyclo[CCHCHCHCH])(Cp)*": 0.34}, "most_limiting_step": "Zr(cyclo[CCHCHCHCH])* → Zr* + cyclo[CCHCHCHCH]*, in the dose and purge of SiH3CH3. Its barrier on the bare face is 2.36 eV. Made ten times faster both ways, it raises the growth a few cycles later from 0.00067 to 0.0044, the most of 17 tried that pile up no residue. Over the last 20 of 200 more cycles the mean growth is 0.00088 with that haste, and 0.00047 without. It makes a bare adatom, which real growth may not need."}}, "r²SCAN+rVV10": {"outcomes": {"50 °C": "no growth of ZrSi2", "75 to 325 °C": "no growth of ZrSi2, with solid SiC favoured", "350 to 550 °C": "no growth of ZrSi2, with solid C favoured", "575 to 650 °C": "no growth of ZrSi2, with solid SiC favoured"}, "°C": [100, 150, 200, 250, 300, 350, 400], "Zr in a cycle": [0, 0, 0, 0, 0, 0, 0], "Si in a cycle": [0, 0, 0, 0, 0, 0, 0], "Zr from the precursor alone, with no sink for its carbon": [0, 0, 0, 0, 0, 0, 0], "Zr from the precursor alone, if its residues can form solids, and its carbon graphite, with no barrier": [0, 0, 0, 0, 0, 0, 0.027], "still_changing_in_the_last_cycle": "50 °C", "C left in broken ligands by its first dose": [4.7, 4.8, 4.8, 4.8, 4.9, 4.9, 6.5], "at_400_°C_where_the_cycles_give_no_growth": {"left_on_each_nm2": {"SiCH3*": 5.6, "CCC*": 4.8, "Si*": 2.5, "C*": 0.32}, "most_limiting_step": "Zr(cyclo[CCHCHCHCH])* → Zr* + cyclo[CCHCHCHCH]*, in the dose and purge of SiH3CH3. Its barrier on the bare face is 2.50 eV. Made ten times faster both ways, it raises the growth a few cycles later from 1.4e-05 to 0.00014, the most of 5 tried that pile up no residue. Over the last 20 of 200 more cycles the mean growth is 8.4e-05 with that haste, and 1.6e-05 without. It makes a bare adatom, which real growth may not need."}}, "optB88-vdW": {"outcomes": {"50 to 275 °C": "no growth of ZrSi2, with solid SiC favoured", "300 to 500 °C": "no growth of ZrSi2, with solid C favoured", "525 to 650 °C": "no growth of ZrSi2, with solid SiC favoured"}, "°C": [100, 150, 200, 250, 300, 350, 400], "Zr in a cycle": [0, 0, 0, 0, 0, 0, 0], "Si in a cycle": [0, 0, 0, 0, 0, 0, 0], "Zr from the precursor alone, with no sink for its carbon": [0, 0, 0, 0, 0, 0, 0], "Zr from the precursor alone, if its residues can form solids, and its carbon graphite, with no barrier": [0, 0, 0, 0, 0, 0.01, 0.35], "C left in broken ligands by its first dose": [4.8, 4.8, 4.8, 4.8, 5.0, 7.2, 12], "at_400_°C_where_the_cycles_give_no_growth": {"left_on_each_nm2": {"SiCH3*": 5.6, "CCC*": 3.0, "Si*": 2.6, "Zr(cyclo[CCHCHCHCH])(Cp)*": 0.87}, "most_limiting_step": "Zr(cyclo[CCHCHCHCH])* → Zr* + cyclo[CCHCHCHCH]*, in the dose and purge of SiH3CH3. Its barrier on the bare face is 2.29 eV. Made ten times faster both ways, it raises the growth a few cycles later from 0.00057 to 0.0026, the most of 16 tried that pile up no residue. Over the last 20 of 200 more cycles the mean growth is 0.00086 with that haste, and 0.00038 without. It makes a bare adatom, which real growth may not need."}}, "RPBE": {"outcomes": {"50 to 250 °C": "no growth of ZrSi2", "275 to 300 °C": "no growth of ZrSi2, with solid SiC favoured", "325 to 500 °C": "no growth of ZrSi2, with solid C favoured", "525 to 650 °C": "no growth of ZrSi2, with solid SiC favoured"}, "°C": [100, 150, 200, 250, 300, 350, 400], "Zr in a cycle": [0, 0, 0, 0, 0, 0, 0], "Si in a cycle": [0, 0, 0, 0.007, 0.018, 0.032, 0], "Zr from the precursor alone, with no sink for its carbon": [0, 0, 0, 0, 0, 0, 0], "Zr from the precursor alone, if its residues can form solids, and its carbon graphite, with no barrier": [0, 0, 0, 0, 0, 0, 0], "still_changing_in_the_last_cycle": "350 to 375 °C", "C left in broken ligands by its first dose": [0, 0, 0, 0, 0, 0, 0], "at_400_°C_where_the_cycles_give_no_growth": {"left_on_each_nm2": {"Si*": 7.4, "CCC*": 1.2, "C*": 0.98, "SiCH3*": 0.19}}}, "rev-vdW-DF2, if every adsorbate crowds every other": {"50 °C": "no growth of ZrSi2", "75 to 200 °C": "no growth of ZrSi2, with solid SiC favoured", "225 to 450 °C": "no growth of ZrSi2, with solid C favoured", "475 to 650 °C": "no growth of ZrSi2"}, "rev-vdW-DF2, if a metal atom can join or leave the film with one halogen, as at a kink": {"50 to 175 °C": "no growth of ZrSi2, with solid SiC favoured", "200 to 250 °C": "no growth of ZrSi2, with solid C favoured", "275 °C": "no growth of ZrSi2, with solid SiC favoured", "300 to 500 °C": "no growth of ZrSi2, with solid C favoured", "525 to 650 °C": "no growth of ZrSi2, with solid SiC favoured"}}, "one_simulated_cycle": {"about": "Cycle 100 of rev-vdW-DF2's simulation at 400 °C, on each nm². Only the largest amounts are given.", "doses": [{"dose": "ZrCp2Cl2", "gases_given_off_less_taken_up": {}, "left_after_its_purge": {"SiCH3*": 5.8, "CCC*": 4.1, "Si*": 2.0, "Zr(cyclo[CCHCHCHCH])(Cp)*": 0.34, "Zr(cyclo[CCHCHCHCH])*": 0.19, "cyclo[CCCHCHCH]*": 0.18}, "change_in_solids": {}}, {"dose": "SiH3CH3", "gases_given_off_less_taken_up": {}, "left_after_its_purge": {"SiCH3*": 5.8, "CCC*": 4.1, "Si*": 2.0, "Zr(cyclo[CCHCHCHCH])(Cp)*": 0.34, "Zr(cyclo[CCHCHCHCH])*": 0.19, "cyclo[CCCHCHCH]*": 0.18}, "change_in_solids": {}}]}, "simulated_window_up_to_400_°C": {"rev-vdW-DF2": "none", "r²SCAN+rVV10": "none", "optB88-vdW": "none", "RPBE": "none", "agreement": "No functional has one.", "rev-vdW-DF2, if every adsorbate crowds every other": "none", "rev-vdW-DF2, if a metal atom can join or leave the film with one halogen, as at a kink": "none"}}